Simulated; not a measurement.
{"formula": "RbCoAsF6", "space_group": "P1", "property": "magnetic ground state among collinear orders", "method": {"name": "r²SCAN+U (U = 2.3 eV on Co)", "program": "dft", "known_error": "On oxides and halides with a U in our tests, it told rightly whether a magnet has a net moment or is an antiferromagnet in 158 of 184, missed measured ordered moments by 0.3 μB on average, and gave an order to 10 of 11 that really have none. Its competing phases and elements may have used any of our builds. Put on one zero, their energies agreed within 0.13 meV per atom in nine of ten, but about one magnetic run in fifty ended in another state."}, "notes": ["The moments are spins alone, and a site's is that within a sphere whose radius is about 0.4 of its atom's shortest bond.", "A label such as Co2 counts that element's sites, in the structure's order.", "In our tests on five chlorides and bromides, the gap in r²SCAN with a U was up to 1.5 eV too narrow. We have tested no fluoride, whose gap may be several eV too narrow.", "With a U, an order of the d orbitals can distort a crystal far more than it really does."], "caution": "Some of these results are doubtful; see the notes after them.", "structure": {"cell": {"a": 5.908, "b": 5.986, "c": 9.157, "alpha": 93.29, "beta": 83.11, "gamma": 97.08}, "sites": [["Rb", "1a", 0, 0, 0], ["Rb", "1a", 0.518, 0.9933, 0.4386], ["Co", "1a", 0.5247, 0.439, 0.1165], ["Co", "1a", 0.9888, 0.5776, 0.6549], ["As", "1a", 0.4399, 0.5325, 0.786], ["As", "1a", 0.9887, 0.5472, 0.3272], ["F", "1a", 0.1324, 0.3885, 0.8064], ["F", "1a", 0.1595, 0.7811, 0.2485], ["F", "1a", 0.1947, 0.3668, 0.1789], ["F", "1a", 0.2131, 0.5188, 0.4477], ["F", "1a", 0.2574, 0.7876, 0.7094], ["F", "1a", 0.375, 0.6774, 0.957], ["F", "1a", 0.5064, 0.3081, 0.9053], ["F", "1a", 0.6675, 0.206, 0.1829], ["F", "1a", 0.709, 0.6927, 0.194], ["F", "1a", 0.7685, 0.6839, 0.8188], ["F", "1a", 0.7916, 0.3319, 0.5779], ["F", "1a", 0.8951, 0.7579, 0.4845]], "relaxed_in": "r²SCAN+U (U = 2.3 eV on Co)", "starting_structure": "a calculated one from the Alexandria database"}, "values": {"magnetic_order": "ferromagnetic", "kind_of_order_is_decided_in_this_method": false, "net_moment_μB_per_formula_unit": 3.0, "magnetisation_T": 0.22, "site_moments_μB": {"Co2": 2.57, "Co1": 2.52, "F5": 0.03, "F9": 0.05, "F8": 0.06, "F10": 0.04, "F11": 0.05, "F3": 0.03}, "list_of_orders_from_another_structure_or_filling": [{"order": "spins opposed in none of the Co–Co pairs at 5.14 Å, all at 5.74 Å and all at 5.99 Å", "energy_meV_per_magnetic_atom": -0.3}, {"order": "spins opposed in all of the Co–Co pairs at 5.14 Å, all at 5.74 Å and all at 5.99 Å", "energy_meV_per_magnetic_atom": -0.1}, {"order": "spins opposed in half of the Co–Co pairs at 5.14 Å, half at 5.74 Å and all at 5.99 Å", "energy_meV_per_magnetic_atom": -0.1}, {"order": "spins opposed in all of the Co–Co pairs at 5.14 Å, none at 5.74 Å and none at 5.99 Å", "energy_meV_per_magnetic_atom": 0.0}, {"order": "parallel spins", "energy_meV_per_magnetic_atom": 0}]}, "ground_state": {"method": "r²SCAN+U", "program": "dft", "energy_above_hull_meV_per_atom": 114}, "notes_on_the_results": {"notes": ["By their coarse meshes of k-points, the list's energies can be several meV off.", "The runs in the list of orders had another structure, spin state or filling of the orbitals than the ground state, so their energies don't measure the coupling of its spins.", "The lowest orders that were compared lie within 1 meV per magnetic atom of each other, so in this method the crystal would order only below about 10 K, if at all, unless other pairs of spins couple more strongly.", "The crystal's relaxation began in space group P1 with 9 atoms in the primitive cell, and didn't keep that symmetry.", "The magnetic order is undecided, since the lowest states are too close to rank with confidence. One of them has opposed spins and no net moment, and the values are for another.", "No state is clearly lower than this one, of those found from 23 collinear starts. The list's distances and energies, per Co, are from rougher runs with fewer k-points, on one structure from earlier in the search, far from the final one. With the two compared states relaxed and with the full k-points, the best other state (spins opposed in half of the pairs at 5.14 Å, half at 5.74 Å and all at 5.99 Å) lies 0.1 meV per Co lower. That is so slight that parallel spins are shown by convention. In the rougher runs, an opposed order at −0.3 meV per Co has a gap in r²SCAN+U that is 0.12 eV wider than parallel spins'. The list leaves out further states, from 0.0 up.", "Parallel spins gain 148 meV per Co by a distortion that changes the crystal's symmetry, to which an opposed order led, and the comparison allows for that.", "The electrons with a U may settle in several states, and this is the lowest that a search found in this cell. The orbitals with a U have less symmetry than the starting structure, and the atoms were free to follow."]}}